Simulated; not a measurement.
{"material": "amorphous Hf₆₂Ti₂₇Zr₁₁ oxide", "family": "amorphous high-κ oxides", "design": {"base": "Hf", "second": "Zr", "second_percent": 11, "third": "Ti", "third_percent": 27, "fourth": null, "fourth_percent": 0, "nitrogen": 0}, "nominal_atomic_percent": {"Hf": 20.67, "O": 66.67, "Ti": 9.0, "Zr": 3.67}, "method": "One cell of this glass, which learned potentials quenched from the melt and DFT then relaxed. One cell's values scatter about the glass's. Springs kept the hot anions from pairing. So fast a quench leaves more disorder than a real glass has, and the composition may really crystallise or unmix. VASP then calculated the cells in r²SCAN+rVV10 at one k-point, without spin. A cell counts as relaxed if no force is over 0.15 eV/Å. A learned potential proposes how the ions follow a strain or a field, and directions in which it slides are pinned. That can leave one cell's modulus a fifth too high. The moduli are Voigt's averages, an upper bound. Neighbours are counted within 1.32 times the cation's usual distance to its three nearest anions, and their means are over the cations. The mean bond length averages each kind of bond's median. The formation energy is from the elements' crystals and molecules, whose runs had their own cutoff and k-meshes, with no correction. The electrons' responses are plain r²SCAN's. The spectrum is of independent electrons on a finer mesh, with the empty bands raised by HSE06's shift. Tauc's line is fitted where α is 30,000 to 200,000 per cm, and no gap is given where it ends well below the cells' lowest transitions. The index is at 633 nm, from ε∞ in a finite field, with that spectrum's dispersion.", "check_against_measurements": {"summary": "Against measurements on dense films and bulk glasses of oxides and oxynitrides, this method's mean error, and its root-mean-square error in a change, were: density 1% low and 5% (45 cases); Young's modulus 18% low and 21% (29 cases); index 1% high and 3% (34 cases); dielectric constant κ 3% low and 37% (76 cases); Tauc gap 13% low and 23% (31 cases, and 1 with no value). Over amorphous materials of all sorts, they were 1% high and 2% for 50 bond lengths, and 1% high and 13% for 53 coordination numbers. No formation energy or thermal conductivity was compared.", "properties": {"density": {"bar": "met", "least_change_taken_as_resolved": "12%"}, "Young's modulus": {"bar": "missed, with an error in a change of 21% (23% among films), against a bar of 11% and 64% for predicting no change", "least_change_taken_as_resolved": "26%"}, "refractive index": {"bar": "missed, with an error in a change of 4.1% among films, against a bar of 3.5% and 19% for predicting no change", "least_change_taken_as_resolved": "7%"}, "dielectric constant κ": {"bar": "missed, with an error in a change of 37% (45% among films), against a bar of 15% and 90% for predicting no change", "least_change_taken_as_resolved": "57%"}, "Tauc gap": {"bar": "missed, with an error in a change of 23%, against a bar of 9% and 39% for predicting no change", "least_change_taken_as_resolved": "26%"}, "mean bond length": {"bar": "missed, with an error in a change of 2.7% among films, against a bar of 2% and 22% for predicting no change", "least_change_taken_as_resolved": "4%"}, "mean coordination number": {"bar": "missed, with an error in a change of 13% (15% among films), against a bar of 10% and 69% for predicting no change", "least_change_taken_as_resolved": "17%"}}}, "atoms_in_the_cell": {"Hf": 21, "O": 68, "Ti": 9, "Zr": 4}, "density_g_per_cm3": 7.769, "youngs_modulus_gpa": 120.116, "mean_coordination": 6.294, "mean_bond_length_angstrom": 2.075, "formation_energy_ev_per_atom": -3.619, "bulk_modulus_gpa": 86.784, "shear_modulus_gpa": 47.315, "failures": [], "structure_from_the_learned_potential": {"cubic_cell_side_angstrom": 10.676, "positions_angstrom": {"Hf": [[3.65, 3.185, 0.932], [1.751, 7.884, 10.194], [3.108, 2.114, 8.644], [6.193, 6.941, 3.988], [7.013, 9.234, 6.69], [9.513, 9.044, 4.575], [5.956, 1.627, 6.979], [0.938, 0.811, 4.662], [5.885, 3.847, 9.468], [10.048, 9.681, 1.463], [7.445, 4.192, 1.672], [0.907, 3.992, 6.148], [10.005, 6.096, 3.529], [4.085, 1.671, 3.741], [7.977, 1.391, 4.156], [4.022, 9.611, 5.999], [0.214, 1.521, 10.176], [8.382, 6.259, 6.479], [10.569, 10.346, 7.819], [7.717, 1.147, 9.925], [6.794, 7.136, 0.521]], "O": [[5.847, 0.007, 5.818], [0.146, 10.066, 3.41], [1.356, 0.885, 8.492], [1.344, 8.916, 1.346], [1.38, 5.669, 9.751], [8.261, 8.516, 0.11], [4.389, 5.658, 7.435], [9.53, 7.916, 2.776], [2.019, 4.197, 1.722], [7.386, 2.909, 3.097], [3.058, 7.136, 0.879], [2.923, 4.378, 5.348], [6.257, 8.374, 2.268], [3.784, 1.285, 1.696], [10.255, 7.234, 5.458], [5.684, 5.352, 5.094], [10.584, 9.691, 9.955], [0.815, 0.71, 1.313], [3.064, 9.86, 10.29], [5.018, 2.543, 5.331], [8.865, 9.093, 7.832], [7.735, 2.253, 5.982], [5.912, 0.672, 3.323], [9.164, 0.721, 0.57], [9.921, 3.702, 8.614], [1.436, 5.893, 7.002], [9.537, 4.639, 2.241], [2.225, 2.122, 10.459], [3.707, 4.162, 9.698], [2.133, 3.623, 7.749], [0.445, 2.04, 6.146], [1.92, 2.099, 3.486], [0.699, 4.475, 4.094], [9.632, 4.549, 6.197], [4.852, 3.211, 7.672], [9.377, 6.493, 8.412], [1.409, 6.743, 3.181], [4.936, 8.925, 7.718], [4.031, 6.686, 3.342], [7.426, 4.726, 7.452], [9.386, 1.109, 8.668], [6.372, 0.009, 0.396], [4.055, 0.561, 7.66], [5.308, 8.376, 5.133], [0.856, 8.415, 8.182], [8.467, 10.458, 5.529], [5.933, 5.906, 9.687], [6.569, 5.95, 2.182], [2.617, 8.2, 5.787], [0.379, 9.769, 5.931], [8.192, 5.85, 4.396], [8.227, 5.65, 0.183], [10.503, 3.263, 0.405], [5.509, 3.949, 0.805], [10.515, 7.215, 10.668], [7.781, 8.013, 5.223], [3.236, 7.182, 8.896], [7.172, 2.513, 8.417], [8.288, 10.271, 2.827], [5.535, 8.306, 10.042], [6.81, 7.29, 7.454], [7.567, 3.0, 0.012], [4.132, 3.558, 2.973], [6.713, 0.045, 8.348], [3.401, 9.624, 2.591], [9.913, 1.861, 3.692], [4.857, 1.802, 9.82], [2.981, 0.408, 5.016]], "Ti": [[5.161, 7.098, 8.444], [8.61, 3.363, 7.341], [4.631, 4.343, 6.06], [6.569, 10.142, 2.145], [2.765, 7.848, 2.459], [1.14, 7.626, 6.536], [9.434, 8.112, 9.403], [2.692, 5.343, 8.557], [2.563, 10.574, 1.246]], "Zr": [[10.036, 5.132, 10.039], [4.963, 10.193, 9.452], [0.323, 3.097, 2.413], [2.76, 5.072, 3.439]]}}, "structure_relaxed_by_dft": {"cubic_cell_side_angstrom": 10.638, "positions_angstrom": {"Hf": [[3.644, 3.182, 0.914], [1.77, 7.886, 10.14], [3.096, 2.093, 8.598], [6.18, 6.899, 3.969], [7.005, 9.201, 6.699], [9.467, 8.994, 4.553], [5.93, 1.606, 6.942], [0.93, 0.791, 4.627], [5.888, 3.873, 9.391], [9.993, 9.623, 1.452], [7.421, 4.185, 1.645], [0.841, 3.958, 6.178], [9.964, 6.057, 3.512], [4.058, 1.691, 3.732], [7.944, 1.383, 4.152], [4.013, 9.554, 5.957], [0.241, 1.487, 10.139], [8.308, 6.173, 6.452], [10.501, 10.389, 7.714], [7.683, 1.145, 9.914], [6.782, 7.135, 0.534]], "O": [[5.858, 10.622, 5.778], [0.143, 10.013, 3.383], [1.365, 0.868, 8.448], [1.328, 8.892, 1.325], [1.395, 5.657, 9.742], [8.254, 8.534, 0.123], [4.391, 5.619, 7.447], [9.477, 7.879, 2.743], [1.986, 4.17, 1.707], [7.381, 2.89, 3.065], [3.088, 7.126, 0.854], [2.899, 4.338, 5.354], [6.224, 8.344, 2.271], [3.752, 1.28, 1.702], [10.196, 7.178, 5.428], [5.743, 5.362, 5.193], [10.529, 9.733, 9.902], [0.823, 0.743, 1.346], [3.044, 9.829, 10.245], [5.013, 2.545, 5.309], [8.84, 9.099, 7.805], [7.708, 2.253, 5.97], [5.882, 0.692, 3.324], [9.121, 0.723, 0.594], [10.043, 3.745, 8.472], [1.38, 5.856, 6.99], [9.506, 4.604, 2.217], [2.211, 2.132, 10.411], [3.704, 4.149, 9.654], [2.137, 3.603, 7.713], [0.403, 1.963, 6.163], [1.912, 2.136, 3.512], [0.66, 4.454, 4.117], [9.505, 4.478, 6.133], [4.829, 3.189, 7.642], [9.357, 6.506, 8.347], [1.39, 6.709, 3.147], [4.926, 8.891, 7.68], [4.009, 6.615, 3.337], [7.428, 4.682, 7.592], [9.341, 1.197, 8.619], [6.332, 0.023, 0.413], [4.049, 0.554, 7.597], [5.263, 8.325, 5.077], [0.843, 8.428, 8.159], [8.493, 10.44, 5.557], [5.91, 5.908, 9.692], [6.512, 5.919, 2.156], [2.601, 8.135, 5.782], [0.398, 9.688, 5.881], [8.14, 5.829, 4.343], [8.227, 5.674, 0.189], [10.44, 3.244, 0.357], [5.509, 3.911, 0.775], [10.49, 7.228, 10.609], [7.741, 7.984, 5.211], [3.215, 7.173, 8.832], [7.12, 2.465, 8.381], [8.242, 10.232, 2.855], [5.527, 8.291, 10.008], [6.788, 7.257, 7.441], [7.588, 3.033, 10.598], [4.121, 3.566, 2.954], [6.701, 0.032, 8.332], [3.398, 9.562, 2.589], [9.881, 1.835, 3.688], [4.83, 1.765, 9.779], [2.972, 0.387, 4.97]], "Ti": [[5.148, 7.087, 8.432], [8.601, 3.28, 7.382], [4.609, 4.323, 6.054], [6.53, 10.112, 2.156], [2.774, 7.787, 2.453], [1.104, 7.608, 6.523], [9.416, 8.121, 9.354], [2.679, 5.324, 8.517], [2.547, 10.523, 1.262]], "Zr": [[10.027, 5.132, 9.98], [4.94, 10.17, 9.414], [0.301, 3.064, 2.38], [2.707, 5.021, 3.446]]}}, "run_times": ["melt and quench on the learned potential PET-MAD-S 1.6 (with VASP's single points, to correct its pressure), 6 runs (99 to 102 atoms): 8,288 to 10,607 s each on 4 vCPUs (AMD EPYC).", "r²SCAN+rVV10 relaxation in VASP, 6 runs (99 to 102 atoms): 443 to 5,661 s each on 16 vCPUs (AMD EPYC, Intel Xeon).", "r²SCAN response to a field in VASP, 3 runs (99 to 102 atoms): 1,072 to 2,209 s each on 16 vCPUs (AMD EPYC, Intel Xeon).", "r²SCAN+rVV10 force constants in VASP, 3 runs (99 to 102 atoms): 904 to 1,883 s each on 16 vCPUs (AMD EPYC).", "r²SCAN+rVV10 elastic constants in VASP, 5 runs (99 to 102 atoms): 1,146 to 2,535 s each on 16 vCPUs (AMD EPYC).", "HSE06 levels in VASP, 3 runs (99 to 102 atoms): 273 to 310 s each on 16 vCPUs (AMD EPYC).", "r²SCAN optical spectrum in VASP, 3 runs (99 to 102 atoms): 666 to 1,001 s each on 16 vCPUs (AMD EPYC, Intel Xeon)."]}